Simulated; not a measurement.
{"formula": "NaAlGe", "space_group": "P4/nmm", "property": "sound speeds, the Debye temperature, and rough estimates of the thermal conductivity", "method": {"name": "Christoffel's equation for sound, starting from the crystal as relaxed in MS2", "program": "VASP 6.6.1", "run_in": "MS2", "by_quantity": ["Debye temperature, longitudinal speed of sound, transverse speed of sound: MS2, from the elastic constants"], "in_general": "The elastic constants, from strained cells in the ground state's own method, give the speeds and the Debye temperature. Cahill's model gives the conductivity of a glass, and Slack's formula a rough one for the crystal, with no scattering calculated and the anharmonicity guessed from Poisson's ratio. In our test on 51 measured crystals, with r²SCAN's elastic constants, Slack's was typically off by a factor of 2.6, either way. The ground state's own program gives the stresses. Our own scripts fit the elastic constants to them, and apply the published formulas."}, "values": {"longitudinal_sound_speed_of_a_polycrystal_in_km/s": 4.67, "shear_sound_speed_of_a_polycrystal_in_km/s": 2.61, "Debye_mean_of_the_sound_speeds_in_km/s": 2.86, "highest_sound_speed_in_any_direction_in_km/s": 5.44, "lowest_sound_speed_in_any_direction_in_km/s": 2.22, "acoustic_impedance_of_a_polycrystal_in_MRayl": 15.1, "Debye_temperature_from_the_elastic_constants_in_K": 309, "least_lattice_thermal_conductivity_at_300_K_by_Cahill's_model_in_W/(m_K)": 0.67, "lattice_thermal_conductivity_at_300_K_by_Slack's_formula_in_W/(m_K)": null}, "structure": {"origin_choice": 2, "cell": {"a": 4.137, "c": 7.353}, "sites": [["Na", "2c", 0.25, 0.25, 0.3624], ["Al", "2a", 0.75, 0.25, 0], ["Ge", "2c", 0.25, 0.25, 0.7865]], "relaxed_in": "MS2", "starting_structure": "a measured one from the Crystallography Open Database"}, "notes_on_the_results": {"notes": ["Sound, from the elastic constants by VASP's MS2: in a polycrystal 4.67 km/s lengthwise and 2.61 in shear, from a bulk modulus of 41.1 GPa, a shear modulus of 22.1 GPa and a density of 3.24 g/cm³. Its acoustic impedance is 15.1 MRayl.", "The three waves' speeds in km/s are 5.44, 2.27 and 2.22 along a; 4.63, 2.27 and 2.27 along c. Over all directions they range from 2.22 to 5.44.", "Debye temperature: 309 K, from a mean speed of 2.86 km/s, which is over the single crystal's directions and weights the slowest waves most.", "Cahill's model gives 0.67 W/(m K) at 300 K for the conductivity that its lattice would have as a glass, which is roughly the least that it could have.", "In MS2 it is a metal, whose electrons carry and scatter heat, so Slack's estimate is left out."]}, "run_times": {"this_calculation": ["The learned potential PET-OMat, finite-difference Hessian to precondition DFT's relaxation, 4 runs (6 atoms): 9 to 14 s each on 4 vCPUs (AMD EPYC), summing to 44 s.", "VASP, MS2 relaxation in a fixed cell for the elastic constants, 2 runs (6 atoms, 2,304 k-points): 25 min (5 steps) and 26 min (6 steps) on 32 vCPUs (AMD EPYC).", "VASP, MS2 relaxation in a fixed cell for the elastic constants, 2 runs (6 atoms, 2,304 k-points, 4 steps): 16 min each on 16 vCPUs (AMD EPYC).", "Together these used 36 vCPU-hours."]}}